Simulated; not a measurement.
{"formula": "NbIrAuZn", "space_group": "P4mm", "property": "optical response and colour of a metal", "method": {"name": "r²SCAN", "program": "dft", "known_error": "In our tests on 21 metals, its reflectance near 633 nm missed the measured one by 4 percentage points in the median, but by 19 to 28 in copper, TiN and AuAl₂, and in an earlier test by 38 in VN."}, "notes": ["The spectrum is that of independent particles, without local fields or spin–orbit coupling. The free electrons' damping isn't calculated, but taken as 0.1 eV. The transitions between bands are smeared by 0.1 eV, and their lifetimes, which would smooth peaks and dips, are left out.", "A reflectance is a flat surface's at normal incidence, and the colour is that of its mirror reflection in daylight. They and ε are means over polarisations. The film is free-standing and has that mean ε, and the sunlight is AM1.5G. The sphere is far smaller than the wavelength, and a value for a range is a mean over photon energy.", "r²SCAN puts the filled d bands of Au too high, so any transitions from them begin too low, in a true metal by some tenths of an eV.", "The lowest plasmon is taken as the first energy at which ε₁ rises through zero with an ε₂ under 2, or under 5 if that zero is sharp. The strongest peak of energy loss can lie far higher. Over 8 eV ε₁ often grazes zero, so the plasmon can be many eV wide, and another zero could have counted. Its energy hasn't been tested against measurement."], "structure": {"cell": {"a": 2.919, "c": 7.333}, "sites": [["Nb", "1a", 0, 0, 0], ["Ir", "1b", 0.5, 0.5, 0.2423], ["Au", "1b", 0.5, 0.5, 0.712], ["Zn", "1a", 0, 0, 0.464]], "relaxed_in": "r²SCAN", "starting_structure": "a calculated one from the Alexandria database"}, "values": {"unscreened_plasma_energy_of_free_electrons_eV": 5.5, "least_unscreened_plasma_energy_over_polarisations_eV": 4.67, "polarisation_of_plasmon_and_onset": "across c", "lowest_plasmon_eV": 12.69, "interband_onset_eV": null, "reflectance_percent": {"450 nm": 53, "550 nm": 58, "633 nm": 55, "650 nm": 55}, "permittivity_at_633_nm": {"ε1": 2.7, "ε2": 25}, "interband_ε2": {"0.5 eV": 40, "0.75 eV": 26, "1 eV": 36, "1.25 eV": 39, "1.5 eV": 24, "2 eV": 24, "3 eV": 15, "5 eV": 11}, "colour_CIELAB": {"L*": 80, "a*": -3, "b*": 3, "C*": 4}, "sunlight_absorbed_by_an_opaque_piece_percent": 39, "daylight_through_a_10_nm_film_percent": 18, "width_of_hyperbolic_range_eV": 0.0, "absorption_of_a_small_sphere_in_water_um2_per_um3": {"400 to 700 nm": 13, "700 to 1350 nm": 4.7}, "mean_interband_ε2_from_800_to_2500_nm": 33}, "ground_state": {"method": "r²SCAN", "program": "dft", "energy_above_hull_meV_per_atom": 36, "magnetic_order": "none"}, "notes_on_the_results": {"notes": ["The free electrons' plasma energy is 5.50 eV (5.9 across c and 4.7 along c). The plasmon is given for light polarised across c, where the crystal conducts best. That polarisation's ε₁ first rises through zero at 1.00 eV, but with an ε₂ of 38 that is too damped to count as a plasmon. The lowest zero that is sharp, or has little loss, is the plasmon at 12.69 eV.", "Up to 8 eV, the mean ε₂ of the transitions between bands has local peaks of 44 at 1.2 eV and 17 at 3.8 eV. For light polarised across c, the ε₂ of the transitions between bands is already over 1 at 0.3 eV, the lowest energy that is looked at, so no onset is given. A clear window, in which it stays under 1 just above the plasmon, is looked for only where the plasmon lies under 5 eV.", "At 633 nm, depending on the polarisation, it reflects 52% across c and 60% along c, a contrast of 8 points.", "The absorption of a small sphere of it in water has no strong, clear peak between 0.5 and 5 eV, but rises to 48 μm² per μm³ by 5 eV. The sphere's plasmon needs ε₁ near −3.5 and a small ε₂.", "From 1.08 eV to 1.80 eV, ε₁ is negative for one polarisation and positive for another, and that is the widest of several such stretches. But to count as hyperbolic it has to be larger in size than ε₂ in both, and no such range is 0.05 eV wide. Within that stretch it comes nearest at 1.63 eV, where ε is −5.3 + 19i across c and 7.0 + 27i along c."]}, "run_times": {"this_property": ["r²SCAN single point with independent-particle optics (4 atoms, 968 k-points, 484-point k-mesh for the optics, 62 bands, k·p interpolation between the k-points): 33 s on 4 vCPUs (AMD EPYC)."]}}